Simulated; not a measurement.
{"property": "energy of a planar fault", "host": "Ni3Ga", "host_structure": "L1₂", "fault": "superlattice extrinsic stacking fault on (1 1 1), with a shift of 1/3[-1 -1 2] on each of two neighbouring planes", "series": ["The superlattice extrinsic stacking fault on (1 1 1), with a shift of 1/3[-1 -1 2] on each of two neighbouring planes in L1₂ crystals", "Planar faults in L1₂ Ni3Ga"], "definition": "The energy is the excess over the perfect crystal, for each unit of the fault's area.", "method": "r²SCAN, with plane waves and PAW, in a periodic cell of 48 atoms with no vacuum, and one fault in its 24 Å. The learned potential PET-MAD relaxed 4 shaken starts, and 4 in cells doubled in the plane. r²SCAN relaxed the ideal structure, the potential's lowest and a shake of the best, with the atoms and the cell's third vector free. No atom was added or removed. The plane waves faded out smoothly about a cutoff of 480 eV, with Gaussian smearing of 0.2 eV, and energies are taken to zero width. It was relaxed on 8×8×2 (generalised) k-points, and its energy is on 16×16×4 (generalised). r²SCAN gives the perfect crystal a moment of up to 0.33 μB an atom, though it isn't a magnet, so every run was without spin. PBEsol, RPBE and LDA repeated it as single points on r²SCAN's structures, at 360, 360 and 360 eV. The structures were scaled by 0.998 for PBEsol, 1.023 for RPBE and 0.987 for LDA, which brings the pure host to that functional's own volume. There is no spin–orbit coupling, and no vibration or temperature. Neighbours are listed out to 3.05 Å, or to 1.22 times the nearest one's distance if that is more.", "known_errors": "This method missed its check against measurements. On 15 faults in eight ordered metals the median error was 41% (57 mJ/m²), 13 were too high, seven of them twofold or more, and only 52 of 75 pairs were in the right order. Cells half as long again moved 14 faults' energies by 1.2 mJ/m² (0.5%) on average, and at most by 9 (2.5%). A search with about three times the starts changed none of 19 boundaries drawn at random. A metal's expansion is an estimate, corrected by the finer mesh's stress and a guessed stiffness, and can differ by 0.05 Å from its relaxed structure's.", "fault_energy_mJ_per_m2": {"r2SCAN": 121, "PBEsol": 99.5, "RPBE": 87.5, "LDA": 97.7}, "agreement": "The methods agree on the sign. They span 33.5, or 33% of their mean size.", "at_the_fault_r2SCAN": {"energy_for_each_cell_of_the_plane_meV": 164.1, "area_of_that_cell_ang2": 21.65, "on_the_coarser_mesh_mJ_per_m2": 120, "expansion_along_the_normal_ang": -0.03, "nearest_inequivalent_atoms": [{"element": "Ni", "height_ang": -4.08, "neighbours_ang": "2 Ni at 2.488, 4 Ni at 2.494, 4 Ga at 2.498, 2 Ni at 2.512", "bader_charge_e": -0.15}, {"element": "Ga", "height_ang": -4.08, "neighbours_ang": "9 Ni at 2.499, 3 Ni at 2.512", "bader_charge_e": 0.44}, {"element": "Ni", "height_ang": -2.04, "neighbours_ang": "2 Ni at 2.462, 2 Ni at 2.489, 2 Ni at 2.496, 2 Ga at 2.500, 2 Ga at 2.510, 2 Ni at 2.537", "bader_charge_e": -0.15}, {"element": "Ga", "height_ang": -2.03, "neighbours_ang": "6 Ni at 2.496, 6 Ni at 2.500", "bader_charge_e": 0.44}, {"element": "Ni", "height_ang": 0.0, "neighbours_ang": "4 Ni at 2.489, 2 Ga at 2.494, 2 Ga at 2.500, 4 Ni at 2.500", "bader_charge_e": -0.14}, {"element": "Ga", "height_ang": 0.0, "neighbours_ang": "6 Ni at 2.500, 6 Ni at 2.508", "bader_charge_e": 0.42}]}, "starts_on_the_coarser_mesh_r2SCAN": [{"start": "the ideal structure", "atoms": 48, "energy_mJ_per_m2": 120, "sideways_move_from_the_ideal_ang": 0.0, "ended": "as the one given"}, {"start": "the potential's lowest", "atoms": 48, "energy_mJ_per_m2": 120, "sideways_move_from_the_ideal_ang": 0.0}, {"start": "a shake of the best", "atoms": 48, "energy_mJ_per_m2": 120, "sideways_move_from_the_ideal_ang": 0.0}], "perfect_crystal_r2SCAN": {"space_group": "Pm-3m (221)", "unstrained_cell_to_which_the_indices_refer": {"a_ang": 3.535, "b_ang": 3.535, "c_ang": 3.535, "alpha": 90.0, "beta": 90.0, "gamma": 90.0}, "bulk_modulus_at_fixed_shape_and_sites_GPa": 206, "atoms": [{"element": "Ni", "neighbours_ang": "4 Ga at 2.500, 8 Ni at 2.500", "bader_charge_e": -0.15}, {"element": "Ga", "neighbours_ang": "12 Ni at 2.500", "bader_charge_e": 0.46}]}, "structure_r2SCAN": {"space_group": "R-3m (166)", "cell_ang": [[5.0, 0.0, 0.0], [2.5, 4.33, 0.0], [-2.5, -1.443, 24.467]], "atoms_ang": ["Ni 3.749 3.609 1.034", "Ni 5.000 1.443 1.034", "Ni 6.250 3.609 1.034", "Ga 2.500 1.443 1.035", "Ni 3.750 0.721 3.077", "Ni 2.500 2.887 3.077", "Ni 1.250 0.721 3.077", "Ga 5.000 2.887 3.069", "Ni 1.248 2.166 5.115", "Ni 2.500 -0.002 5.115", "Ni 3.751 2.166 5.115", "Ga 0.000 0.000 5.119", "Ni 3.756 3.605 7.150", "Ni 5.000 1.450 7.150", "Ni 6.244 3.605 7.150", "Ga 2.500 1.443 7.151", "Ni 3.768 0.711 9.191", "Ni 2.500 2.908 9.191", "Ni 1.231 0.711 9.191", "Ga 5.000 2.887 9.193", "Ni 3.750 3.608 11.227", "Ni 5.000 1.443 11.227", "Ni 6.250 3.608 11.227", "Ga 2.500 1.443 11.227", "Ni 1.231 2.176 13.263", "Ni 2.500 -0.022 13.263", "Ni 3.768 2.176 13.263", "Ga 0.000 0.000 13.261", "Ni 1.244 -0.718 15.304", "Ni 0.000 1.436 15.304", "Ni -1.244 -0.718 15.304", "Ga 2.500 1.443 15.303", "Ni 3.751 0.721 17.339", "Ni 2.500 2.889 17.339", "Ni 1.248 0.721 17.339", "Ga 5.000 2.887 17.335", "Ni 1.250 2.165 19.377", "Ni 2.500 0.000 19.377", "Ni 3.750 2.165 19.377", "Ga 0.000 0.000 19.385", "Ni 1.251 -0.722 21.420", "Ni 0.000 1.444 21.420", "Ni -1.251 -0.722 21.420", "Ga 2.500 1.443 21.419", "Ni 3.750 0.722 23.461", "Ni 2.500 2.887 23.461", "Ni 1.250 0.722 23.461", "Ga 5.000 2.887 23.461"]}, "run_times": ["r²SCAN relaxation of the perfect crystal, in the DFT code (4 atoms): 32 s on 8 vCPUs (AMD EPYC).", "a search of a boundary's structures on the learned potential PET-MAD (48 atoms): 39 s on 16 vCPUs (AMD EPYC).", "r²SCAN relaxation of a fault, with single points of it and of the perfect crystal, in the DFT code (48 atoms): 549 s on 16 vCPUs (AMD EPYC).", "PBEsol search for the perfect crystal's volume, in the DFT code (4 atoms): 5 s on 8 vCPUs (AMD EPYC).", "PBEsol single points on r²SCAN's structures, in the DFT code (48 atoms): 50 s on 16 vCPUs (AMD EPYC).", "RPBE search for the perfect crystal's volume, in the DFT code (4 atoms): 9 s on 8 vCPUs (AMD EPYC).", "RPBE single points on r²SCAN's structures, in the DFT code (48 atoms): 55 s on 16 vCPUs (AMD EPYC).", "LDA search for the perfect crystal's volume, in the DFT code (4 atoms): 6 s on 8 vCPUs (AMD EPYC).", "LDA single points on r²SCAN's structures, in the DFT code (48 atoms): 54 s on 16 vCPUs (AMD EPYC)."]}